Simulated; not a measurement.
{"formula": "RbHg2O2", "space_group": "P-1", "property": "refractive index and optical absorption", "method": {"name": "r²SCAN by independent particles, moved to HSE06's gap, without excitons, local fields, phonons or spin–orbit coupling", "program": "dft", "known_error": "In our tests on 54 crystals with direct gaps over 1.2 eV, it missed the refractive index measured below the gap by 3% on average, while Abbe numbers were about a quarter too high, and absorption near the edge was often only half the measured."}, "notes": ["If p, d or f levels of Hg form a band edge, spin–orbit coupling mixes them, which can brighten a weak or forbidden transition, though not one that parity forbids, and can shrink the spread between polarisations.", "The onsets share the error of HSE06's gap. In our tests on 150 semiconductors to which it gave 1 to 4 eV, HSE06 missed the measured gap by 0.3 eV on average, and was up to about 1 eV too narrow in ionic ones.", "Coordinates of k are in the reciprocal axes of the conventional cell.", "The remaining notes are on the crystal's structure and ground state.", "The gap in r²SCAN is typically 20 to 30% too narrow, by our tests."], "structure": {"cell": {"a": 5.976, "b": 6.11, "c": 7.064, "alpha": 71.61, "beta": 87.96, "gamma": 68.82}, "sites": [["Rb", "2i", 0.1914, 0.1647, 0.0635], ["Hg", "2i", 0.1478, 0.1947, 0.5464], ["Hg", "2i", 0.4121, 0.6273, 0.6222], ["O", "2i", 0.0379, 0.5365, 0.7041], ["O", "2i", 0.3291, 0.8884, 0.7835]], "relaxed_in": "r²SCAN", "starting_structure": "a calculated one from the Alexandria database"}, "values": {"refractive_index_at_long_wavelengths": 2.15, "electronic_permittivity": 4.63, "refractive_index_at_589_nm": 2.31, "refractive_index_at_589_nm_by_polarisation": {"at 50° from c": 2.18, "at 34° from a": 2.19, "at 34° from b": 2.54}, "birefringence_at_long_wavelengths": 0.256, "birefringence_at_589_nm": 0.358, "abbe_number": 7.5, "onset_of_direct_absorption_at_1_per_μm_eV": 2.8, "onset_above_band_gap_eV": 0.25, "onset_of_direct_absorption_at_10_per_μm_eV": 3.0, "direct_absorption_at_589_nm_per_μm": 0, "efficiency_of_an_ideal_solar_cell_0.5_μm_thick_by_direct_absorption_percent": 6.4}, "ground_state": {"method": "r²SCAN", "program": "dft", "energy_above_hull_meV_per_atom": 43, "magnetic_order": "none"}, "notes_on_the_results": {"notes": ["Every transition is moved up by 0.72 eV, which makes the least direct gap 2.78 eV, as in HSE06. The band gap in HSE06 is 2.55 eV, and without phonons nothing is absorbed between the two.", "The transition across r²SCAN's least direct gap, at a point near k = (−0.01, 0.07, 0.46), is weak: its Kane energy 2|p|²/m is 0.05 eV, as a mean over polarisations. The first transition at that point whose mean Kane energy is 1 eV or more lies 0.37 eV higher.", "Some polarisation reaches 1 per μm at 2.79 eV, and at 2.96 eV all of them do, a spread of 0.18 eV. The first polarisation lies at 33° from c and the last at 53° from c, 85° apart.", "Up to 10 eV, the mean ε₂, smoothed by 0.1 eV, has peaks of 2.6 at 3.2 eV, 5.3 at 4.3 eV, 5.0 at 5.0 eV and 4.2 at 6.5 eV.", "Sunlight (AM1.5G) offers 5.6 mA/cm² above the band gap of 2.55 eV, of which a film 500 nm thick on a mirror, with no reflection at its front, absorbs 3.1 by direct transitions. With only the radiative loss of a perfect absorber with that gap, a film's efficiency would be 6.4%."]}, "run_times": {"this_property": ["HSE06 single point with band energies (10 atoms, 48 k-points, bands at 7 k-points): 32 s on 16 vCPUs (Intel Xeon).", "r²SCAN single point with independent-particle optics (10 atoms, 80 k-points, 104 bands, k·p interpolation between the k-points): 74 s on 4 vCPUs (Intel Xeon).", "r²SCAN single point with independent-particle optics (10 atoms, 80 k-points, 1 k-point for the optics, 18 empty bands): 28 s on 4 vCPUs (Intel Xeon).", "Together these used 15 vCPU-minutes."]}}